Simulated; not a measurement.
{"formula": "YZrRu2", "space_group": "Fm-3m", "property": "Bader charges", "method": {"name": "r²SCAN, with Bader's analysis of the density", "program": "our DFT code", "known_error": "In our tests on over 100 crystals, our DFT code's and VASP's mean charges of an element differed by 0.01 e in the median, and by about 0.3 e at most, in perchlorates, where our DFT code's match a calculation with all the electrons."}, "notes": ["A Bader charge is not an oxidation state: in a salt it's usually smaller, and in an alloy it also counts how the atoms share the space.", "Our own script averages the atoms' charges, and gives any maximum of the density on a bond between two like atoms of a non-metal or metalloid to those atoms.", "Electrons between the atoms, as in an electride, count as an atom's unless the density has a maximum there."], "values": {"mean_charges_e": {"Y": 1.52, "Zr": 1.5, "Ru": -1.51}, "mean_basin_volumes_Å3": {"Y": 13.4, "Zr": 14.0, "Ru": 22.9}}, "structure": {"cell": {"a": 6.64}, "sites": [["Y", "4a", 0, 0, 0], ["Zr", "4b", 0.5, 0.5, 0.5], ["Ru", "8c", 0.25, 0.25, 0.25]], "relaxed_in": "r²SCAN", "starting_structure": "a calculated one from the Materials Project"}, "ground_state": {"method": "r²SCAN", "program": "our DFT code", "energy_above_hull_meV_per_atom": 40, "magnetic_order": "none"}, "notes_on_the_results": {"notes": ["The remaining notes are on the crystal's structure and ground state.", "The crystal lies 40 meV per atom above another structure of this formula, one from OQMD in space group P4/mmm."]}, "run_times": {"this_property": ["Our DFT code, r²SCAN single point with Bader charges (4 atoms, 14×14×14 k-mesh): 7 s on 4 vCPUs (AMD EPYC)."]}}